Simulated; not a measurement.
{"formula": "ScCoRuGe", "space_group": "F-43m", "property": "plasma frequency and Fermi velocity", "method": {"name": "r²SCAN", "program": "The DFT code and BoltzTraP2 26.3.1", "known_error": "In our tests on 28 metals, its plasma frequencies missed the measured ones by 13% in the median and were mostly too high, most of all in the magnets Fe and FeSn, at 1.7 and 2.6 times the measured."}, "notes": ["BoltzTraP2 interpolated the bands from 328 irreducible k-points. The sums over the Fermi surface are at 300 K, without spin–orbit coupling. The plasma frequency is Drude's, unscreened. All electrons are taken to have one mean free path λ, which isn't calculated. Correlations that make electrons heavier are left out.", "The remaining notes are on the crystal's structure and ground state.", "r²SCAN puts the magnetic metals Cr, Fe and Co too low in energy beside many of their compounds, so one that has been made can seem unstable, most of all where that element is among its competing phases."], "caution": "Some of these results are doubtful; see the notes after them.", "structure": {"cell": {"a": 6.032}, "sites": [["Sc", "4a", 0, 0, 0], ["Co", "4c", 0.25, 0.25, 0.25], ["Ru", "4d", 0.75, 0.75, 0.75], ["Ge", "4b", 0.5, 0.5, 0.5]], "relaxed_in": "r²SCAN", "starting_structure": "a calculated one from the Open Quantum Materials Database"}, "values": {"plasma_frequency_eV": 1.46, "rms_fermi_velocity_1e5_m_per_s": 3.15, "resistivity_times_mean_free_path_1e-16_ohm_m2": 91.2}, "ground_state": {"method": "r²SCAN", "program": "dft", "energy_above_hull_meV_per_atom": 163, "magnetic_order": "none"}, "notes_on_the_results": {"notes": ["On their own k-mesh, these sums have 0.11 states per eV and atom at the Fermi level.", "In this method it has few carriers, whose number rests on a slight overlap of the bands, so these figures are only rough."]}, "run_times": {"this_property": ["r²SCAN single point with band energies, 5 runs (4 atoms, 9×9×9 k-mesh): from 6 s (bands at 56 k-points) to 15 s (bands at 320 k-points) on 4 vCPUs (AMD EPYC), summing to 54 s.", "BoltzTraP2, band interpolation and Boltzmann transport, 3 runs (4 atoms, 5 bands): from 7 s (56 irreducible k-points) to 8 s (328 irreducible k-points) on 4 vCPUs (AMD EPYC), summing to 22 s.", "Together these used 5.1 vCPU-minutes."]}}